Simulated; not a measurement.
{"series": "A free film of a compound in the phase tetragonal (P4₂/nmc) with (101) faces, 6 layers of cations thick, at its crystal's own lattice, with 2 × (H2O taken up) on each face of the cell, doped with 1 × (2 Gd for the host's cation and 1 O vacancy) in the cell", "what_changes": "the compound", "about": "These values are gathered from the members' own records, and the series may have further members that aren't given here. A pair of members is compared in the methods that have both. The methods disagree on it if two put it in opposite orders, each by more than any stated margin, and it's otherwise too close to tell if one is within that margin. Signs are counted likewise. A percentage is null where the mean size is within the margin. Agreement between methods doesn't show that they're right.", "quantities": [{"quantity": "the segregation energy from the middle to the top layer, in eV for each atom of the first-named dopant", "methods_and_checks": ["Single points, in VASP unless another code is named, on r²SCAN+rVV10 structures that the learned potential PET-MAD searched, at 0 K with static nuclei. One-shot HSE06 is HSE06's energy and levels on r²SCAN+rVV10's orbitals, without self-consistency. Each member is in the lowest form that was found to keep its phase and its dopants' depth, and their sites in those needn't be alike. r²SCAN+rVV10's segregation energies, against 4 estimated from annealed surfaces (Y in ZrO2 and Al2O3, Ca in MgO and Mg in Al2O3): 143% off on average (our mark is 50%), and 3 are too large in size; 4 of 4 have the right sign. This missed our marks. Their trends across dopants, and the solution energies, are unchecked. A search with twice the effort, from another seed, found a lower form, by over 0.05 eV a cell, in 3 of 35 of the dopants' depths that keep their phase. The largest gain was 1.05 eV a cell, or 70% of their mean solution energy."], "members": [{"member": "HfO2", "note": "The film leaves its phase with the dopants in the top layer, so no value here counts from that. The undoped film may have such a lower form too, whether or not its own record has found one, so this doesn't show that the dopants cause it."}, {"member": "ZrO2", "note": "Its record lists doubts.", "r²SCAN+rVV10": -0.645, "r²SCAN": -0.608, "PBEsol": -0.539, "LDA": -0.578, "one-shot HSE06": -0.569}, {"member": "Hf0.5Zr0.5O2", "note": "Its record lists doubts. With the dopants in the second layer, the O vacancy has ended at or partly at the top face, so the values there include its own segregation.", "r²SCAN+rVV10": -0.45, "r²SCAN": -0.405, "PBEsol": -0.28, "LDA": -0.251, "one-shot HSE06": -0.322}], "agreement": {"margin": 0.03, "all methods": {"on_each_member's_sign": {"agree": 2, "disagree": 0}, "on_each_pair's_order": {"agree": 1, "disagree": 0}}, "r²SCAN against r²SCAN+rVV10": {"on_each_member's_sign": {"agree": 2, "disagree": 0}, "on_each_pair's_order": {"agree": 1, "disagree": 0}, "mean_difference": 0.041, "mean_absolute_difference_as_percent_of_the_mean_size": 7.5, "mean_absolute_difference_in_changes_between_members_as_percent_of_their_mean_size": 4.1}, "PBEsol against r²SCAN+rVV10": {"on_each_member's_sign": {"agree": 2, "disagree": 0}, "on_each_pair's_order": {"agree": 1, "disagree": 0}, "mean_difference": 0.138, "mean_absolute_difference_as_percent_of_the_mean_size": 25.2, "mean_absolute_difference_in_changes_between_members_as_percent_of_their_mean_size": 32.8}, "LDA against r²SCAN+rVV10": {"on_each_member's_sign": {"agree": 2, "disagree": 0}, "on_each_pair's_order": {"agree": 1, "disagree": 0}, "mean_difference": 0.133, "mean_absolute_difference_as_percent_of_the_mean_size": 24.3, "mean_absolute_difference_in_changes_between_members_as_percent_of_their_mean_size": 67.7}, "one-shot HSE06 against r²SCAN+rVV10": {"on_each_member's_sign": {"agree": 2, "disagree": 0}, "on_each_pair's_order": {"agree": 1, "disagree": 0}, "mean_difference": 0.102, "mean_absolute_difference_as_percent_of_the_mean_size": 18.6, "mean_absolute_difference_in_changes_between_members_as_percent_of_their_mean_size": 26.7}}}, {"quantity": "the segregation energy from the middle to the second layer, in eV for each atom of the first-named dopant", "methods_and_checks": ["Single points, in VASP unless another code is named, on r²SCAN+rVV10 structures that the learned potential PET-MAD searched, at 0 K with static nuclei. One-shot HSE06 is HSE06's energy and levels on r²SCAN+rVV10's orbitals, without self-consistency. Each member is in the lowest form that was found to keep its phase and its dopants' depth, and their sites in those needn't be alike. r²SCAN+rVV10's segregation energies, against 4 estimated from annealed surfaces (Y in ZrO2 and Al2O3, Ca in MgO and Mg in Al2O3): 143% off on average (our mark is 50%), and 3 are too large in size; 4 of 4 have the right sign. This missed our marks. Their trends across dopants, and the solution energies, are unchecked. A search with twice the effort, from another seed, found a lower form, by over 0.05 eV a cell, in 3 of 35 of the dopants' depths that keep their phase. The largest gain was 1.05 eV a cell, or 70% of their mean solution energy."], "members": [{"member": "HfO2", "note": "The film leaves its phase with the dopants in the top layer, so no value here counts from that. The undoped film may have such a lower form too, whether or not its own record has found one, so this doesn't show that the dopants cause it.", "r²SCAN+rVV10": 0.002, "r²SCAN": 0.016, "PBEsol": 0.034, "LDA": 0.068, "one-shot HSE06": 0.023}, {"member": "ZrO2", "note": "Its record lists doubts.", "r²SCAN+rVV10": -0.274, "r²SCAN": -0.257, "PBEsol": -0.292, "LDA": -0.313, "one-shot HSE06": -0.266}, {"member": "Hf0.5Zr0.5O2", "note": "Its record lists doubts. With the dopants in the second layer, the O vacancy has ended at or partly at the top face, so the values there include its own segregation.", "r²SCAN+rVV10": -0.152, "r²SCAN": -0.147, "PBEsol": -0.089, "LDA": -0.026, "one-shot HSE06": -0.083}], "agreement": {"margin": 0.03, "all methods": {"on_each_member's_sign": {"agree": 1, "disagree": 0, "too_close_to_tell": 2}, "on_each_pair's_order": {"agree": 3, "disagree": 0}}, "r²SCAN against r²SCAN+rVV10": {"on_each_member's_sign": {"agree": 2, "disagree": 0, "too_close_to_tell": 1}, "on_each_pair's_order": {"agree": 3, "disagree": 0}, "mean_difference": 0.012, "mean_absolute_difference_as_percent_of_the_mean_size": 8.4, "mean_absolute_difference_in_changes_between_members_as_percent_of_their_mean_size": 4.3}, "PBEsol against r²SCAN+rVV10": {"on_each_member's_sign": {"agree": 2, "disagree": 0, "too_close_to_tell": 1}, "on_each_pair's_order": {"agree": 3, "disagree": 0}, "mean_difference": 0.0257, "mean_absolute_difference_as_percent_of_the_mean_size": 26.4, "mean_absolute_difference_in_changes_between_members_as_percent_of_their_mean_size": 29.3}, "LDA against r²SCAN+rVV10": {"on_each_member's_sign": {"agree": 1, "disagree": 0, "too_close_to_tell": 2}, "on_each_pair's_order": {"agree": 3, "disagree": 0}, "mean_difference": 0.051, "mean_absolute_difference_as_percent_of_the_mean_size": 54.0, "mean_absolute_difference_in_changes_between_members_as_percent_of_their_mean_size": 59.8}, "one-shot HSE06 against r²SCAN+rVV10": {"on_each_member's_sign": {"agree": 2, "disagree": 0, "too_close_to_tell": 1}, "on_each_pair's_order": {"agree": 3, "disagree": 0}, "mean_difference": 0.0327, "mean_absolute_difference_as_percent_of_the_mean_size": 22.9, "mean_absolute_difference_in_changes_between_members_as_percent_of_their_mean_size": 22.1}}}, {"quantity": "the segregation energy from the second to the top layer, in eV for each atom of the first-named dopant", "methods_and_checks": ["Single points, in VASP unless another code is named, on r²SCAN+rVV10 structures that the learned potential PET-MAD searched, at 0 K with static nuclei. One-shot HSE06 is HSE06's energy and levels on r²SCAN+rVV10's orbitals, without self-consistency. Each member is in the lowest form that was found to keep its phase and its dopants' depth, and their sites in those needn't be alike. r²SCAN+rVV10's segregation energies, against 4 estimated from annealed surfaces (Y in ZrO2 and Al2O3, Ca in MgO and Mg in Al2O3): 143% off on average (our mark is 50%), and 3 are too large in size; 4 of 4 have the right sign. This missed our marks. Their trends across dopants, and the solution energies, are unchecked. A search with twice the effort, from another seed, found a lower form, by over 0.05 eV a cell, in 3 of 35 of the dopants' depths that keep their phase. The largest gain was 1.05 eV a cell, or 70% of their mean solution energy."], "members": [{"member": "HfO2", "note": "The film leaves its phase with the dopants in the top layer, so no value here counts from that. The undoped film may have such a lower form too, whether or not its own record has found one, so this doesn't show that the dopants cause it."}, {"member": "ZrO2", "note": "Its record lists doubts.", "r²SCAN+rVV10": -0.371, "r²SCAN": -0.351, "PBEsol": -0.247, "LDA": -0.265, "one-shot HSE06": -0.304}, {"member": "Hf0.5Zr0.5O2", "note": "Its record lists doubts. With the dopants in the second layer, the O vacancy has ended at or partly at the top face, so the values there include its own segregation.", "r²SCAN+rVV10": -0.299, "r²SCAN": -0.259, "PBEsol": -0.191, "LDA": -0.225, "one-shot HSE06": -0.239}], "agreement": {"margin": 0.03, "all methods": {"on_each_member's_sign": {"agree": 2, "disagree": 0}, "on_each_pair's_order": {"agree": 1, "disagree": 0}}, "r²SCAN against r²SCAN+rVV10": {"on_each_member's_sign": {"agree": 2, "disagree": 0}, "on_each_pair's_order": {"agree": 1, "disagree": 0}, "mean_difference": 0.03, "mean_absolute_difference_as_percent_of_the_mean_size": 9.0, "mean_absolute_difference_in_changes_between_members_as_percent_of_their_mean_size": 27.8}, "PBEsol against r²SCAN+rVV10": {"on_each_member's_sign": {"agree": 2, "disagree": 0}, "on_each_pair's_order": {"agree": 1, "disagree": 0}, "mean_difference": 0.116, "mean_absolute_difference_as_percent_of_the_mean_size": 34.6, "mean_absolute_difference_in_changes_between_members_as_percent_of_their_mean_size": 22.2}, "LDA against r²SCAN+rVV10": {"on_each_member's_sign": {"agree": 2, "disagree": 0}, "on_each_pair's_order": {"agree": 1, "disagree": 0}, "mean_difference": 0.09, "mean_absolute_difference_as_percent_of_the_mean_size": 26.9, "mean_absolute_difference_in_changes_between_members_as_percent_of_their_mean_size": 44.4}, "one-shot HSE06 against r²SCAN+rVV10": {"on_each_member's_sign": {"agree": 2, "disagree": 0}, "on_each_pair's_order": {"agree": 1, "disagree": 0}, "mean_difference": 0.0635, "mean_absolute_difference_as_percent_of_the_mean_size": 19.0, "mean_absolute_difference_in_changes_between_members_as_percent_of_their_mean_size": 9.7}}}, {"quantity": "the solution energy in the middle, against the dopants' and the host's own compounds, in eV for each atom of the first-named dopant", "methods_and_checks": ["Single points, in VASP unless another code is named, on r²SCAN+rVV10 structures that the learned potential PET-MAD searched, at 0 K with static nuclei. One-shot HSE06 is HSE06's energy and levels on r²SCAN+rVV10's orbitals, without self-consistency. Each member is in the lowest form that was found to keep its phase and its dopants' depth, and their sites in those needn't be alike. r²SCAN+rVV10's segregation energies, against 4 estimated from annealed surfaces (Y in ZrO2 and Al2O3, Ca in MgO and Mg in Al2O3): 143% off on average (our mark is 50%), and 3 are too large in size; 4 of 4 have the right sign. This missed our marks. Their trends across dopants, and the solution energies, are unchecked. A search with twice the effort, from another seed, found a lower form, by over 0.05 eV a cell, in 3 of 35 of the dopants' depths that keep their phase. The largest gain was 1.05 eV a cell, or 70% of their mean solution energy."], "members": [{"member": "HfO2", "note": "The film leaves its phase with the dopants in the top layer, so no value here counts from that. The undoped film may have such a lower form too, whether or not its own record has found one, so this doesn't show that the dopants cause it.", "r²SCAN+rVV10": -0.442, "r²SCAN": -0.429, "PBEsol": -0.467, "LDA": -0.549, "one-shot HSE06": -0.431}, {"member": "ZrO2", "note": "Its record lists doubts.", "r²SCAN+rVV10": -0.074, "r²SCAN": -0.052, "PBEsol": -0.173, "LDA": -0.29, "one-shot HSE06": -0.113}, {"member": "Hf0.5Zr0.5O2", "note": "Its record lists doubts. With the dopants in the second layer, the O vacancy has ended at or partly at the top face, so the values there include its own segregation.", "r²SCAN+rVV10": -0.311, "r²SCAN": -0.305, "PBEsol": -0.354, "LDA": -0.442, "one-shot HSE06": -0.349}], "agreement": {"margin": 0.03, "all methods": {"on_each_member's_sign": {"agree": 3, "disagree": 0}, "on_each_pair's_order": {"agree": 3, "disagree": 0}}, "r²SCAN against r²SCAN+rVV10": {"on_each_member's_sign": {"agree": 3, "disagree": 0}, "on_each_pair's_order": {"agree": 3, "disagree": 0}, "mean_difference": 0.0137, "mean_absolute_difference_as_percent_of_the_mean_size": 5.0, "mean_absolute_difference_in_changes_between_members_as_percent_of_their_mean_size": 4.3}, "PBEsol against r²SCAN+rVV10": {"on_each_member's_sign": {"agree": 3, "disagree": 0}, "on_each_pair's_order": {"agree": 3, "disagree": 0}, "mean_difference": -0.0557, "mean_absolute_difference_as_percent_of_the_mean_size": 20.2, "mean_absolute_difference_in_changes_between_members_as_percent_of_their_mean_size": 20.1}, "LDA against r²SCAN+rVV10": {"on_each_member's_sign": {"agree": 3, "disagree": 0}, "on_each_pair's_order": {"agree": 3, "disagree": 0}, "mean_difference": -0.151, "mean_absolute_difference_as_percent_of_the_mean_size": 54.9, "mean_absolute_difference_in_changes_between_members_as_percent_of_their_mean_size": 29.6}, "one-shot HSE06 against r²SCAN+rVV10": {"on_each_member's_sign": {"agree": 3, "disagree": 0}, "on_each_pair's_order": {"agree": 3, "disagree": 0}, "mean_difference": -0.022, "mean_absolute_difference_as_percent_of_the_mean_size": 10.6, "mean_absolute_difference_in_changes_between_members_as_percent_of_their_mean_size": 13.6}}}, {"quantity": "the solution energy in the top layer, against the dopants' and the host's own compounds, in eV for each atom of the first-named dopant", "methods_and_checks": ["Single points, in VASP unless another code is named, on r²SCAN+rVV10 structures that the learned potential PET-MAD searched, at 0 K with static nuclei. One-shot HSE06 is HSE06's energy and levels on r²SCAN+rVV10's orbitals, without self-consistency. Each member is in the lowest form that was found to keep its phase and its dopants' depth, and their sites in those needn't be alike. r²SCAN+rVV10's segregation energies, against 4 estimated from annealed surfaces (Y in ZrO2 and Al2O3, Ca in MgO and Mg in Al2O3): 143% off on average (our mark is 50%), and 3 are too large in size; 4 of 4 have the right sign. This missed our marks. Their trends across dopants, and the solution energies, are unchecked. A search with twice the effort, from another seed, found a lower form, by over 0.05 eV a cell, in 3 of 35 of the dopants' depths that keep their phase. The largest gain was 1.05 eV a cell, or 70% of their mean solution energy."], "members": [{"member": "HfO2", "note": "The film leaves its phase with the dopants in the top layer, so no value here counts from that. The undoped film may have such a lower form too, whether or not its own record has found one, so this doesn't show that the dopants cause it."}, {"member": "ZrO2", "note": "Its record lists doubts.", "r²SCAN+rVV10": -0.719, "r²SCAN": -0.66, "PBEsol": -0.712, "LDA": -0.867, "one-shot HSE06": -0.683}, {"member": "Hf0.5Zr0.5O2", "note": "Its record lists doubts. With the dopants in the second layer, the O vacancy has ended at or partly at the top face, so the values there include its own segregation.", "r²SCAN+rVV10": -0.761, "r²SCAN": -0.71, "PBEsol": -0.634, "LDA": -0.693, "one-shot HSE06": -0.671}], "agreement": {"margin": 0.03, "all methods": {"on_each_member's_sign": {"agree": 2, "disagree": 0}, "on_each_pair's_order": {"agree": 0, "disagree": 1}}, "r²SCAN against r²SCAN+rVV10": {"on_each_member's_sign": {"agree": 2, "disagree": 0}, "on_each_pair's_order": {"agree": 1, "disagree": 0}, "mean_difference": 0.055, "mean_absolute_difference_as_percent_of_the_mean_size": 7.4, "mean_absolute_difference_in_changes_between_members_as_percent_of_their_mean_size": 19.0}, "PBEsol against r²SCAN+rVV10": {"on_each_member's_sign": {"agree": 2, "disagree": 0}, "on_each_pair's_order": {"agree": 0, "disagree": 1}, "mean_difference": 0.067, "mean_absolute_difference_as_percent_of_the_mean_size": 9.1, "mean_absolute_difference_in_changes_between_members_as_percent_of_their_mean_size": 285.7}, "LDA against r²SCAN+rVV10": {"on_each_member's_sign": {"agree": 2, "disagree": 0}, "on_each_pair's_order": {"agree": 0, "disagree": 1}, "mean_difference": -0.04, "mean_absolute_difference_as_percent_of_the_mean_size": 14.6, "mean_absolute_difference_in_changes_between_members_as_percent_of_their_mean_size": 514.3}, "one-shot HSE06 against r²SCAN+rVV10": {"on_each_member's_sign": {"agree": 2, "disagree": 0}, "on_each_pair's_order": {"agree": 0, "disagree": 0, "too_close_to_tell": 1}, "mean_difference": 0.063, "mean_absolute_difference_as_percent_of_the_mean_size": 8.5, "mean_absolute_difference_in_changes_between_members_as_percent_of_their_mean_size": 128.6}}}, {"quantity": "the change in the top's vacuum level over the bottom's, with the dopants in the top layer, in eV", "methods_and_checks": ["Single points, in VASP unless another code is named, on r²SCAN+rVV10 structures that the learned potential PET-MAD searched, at 0 K with static nuclei. One-shot HSE06 is HSE06's energy and levels on r²SCAN+rVV10's orbitals, without self-consistency. Each member is in the lowest form that was found to keep its phase and its dopants' depth, and their sites in those needn't be alike. It hasn't been checked against measurements. A search with twice the effort, from another seed, found a lower form, by over 0.05 eV a cell, in 3 of 35 of the dopants' depths that keep their phase. The largest gain was 1.05 eV a cell, or 70% of their mean solution energy. With hydrogen on the faces, the levels depend on which of several nearly tied arrangements is lowest. In 33 of our first 94 watered films with several forms, those within 0.1 eV of each other differed by over 0.5 eV in the vacuum's step, and by up to 1.9 eV, or 30% of an ionisation energy. A doped film often has several nearly tied forms, and which is lowest can change the vacuum's step by 1 eV, or as much as its whole size."], "members": [{"member": "HfO2", "note": "The film leaves its phase with the dopants in the top layer, so no value here counts from that. The undoped film may have such a lower form too, whether or not its own record has found one, so this doesn't show that the dopants cause it."}, {"member": "ZrO2", "note": "Its record lists doubts.", "r²SCAN+rVV10": -1.23, "r²SCAN": -1.23, "PBEsol": -1.15, "LDA": -1.16}, {"member": "Hf0.5Zr0.5O2", "note": "Its record lists doubts. With the dopants in the second layer, the O vacancy has ended at or partly at the top face, so the values there include its own segregation.", "r²SCAN+rVV10": -1.66, "r²SCAN": -1.66, "PBEsol": -1.54, "LDA": -1.55}], "agreement": {"margin": 0.05, "all methods": {"on_each_member's_sign": {"agree": 2, "disagree": 0}, "on_each_pair's_order": {"agree": 1, "disagree": 0}}, "r²SCAN against r²SCAN+rVV10": {"on_each_member's_sign": {"agree": 2, "disagree": 0}, "on_each_pair's_order": {"agree": 1, "disagree": 0}, "mean_difference": 0.0, "mean_absolute_difference_as_percent_of_the_mean_size": 0.0, "mean_absolute_difference_in_changes_between_members_as_percent_of_their_mean_size": 0.0}, "PBEsol against r²SCAN+rVV10": {"on_each_member's_sign": {"agree": 2, "disagree": 0}, "on_each_pair's_order": {"agree": 1, "disagree": 0}, "mean_difference": 0.1, "mean_absolute_difference_as_percent_of_the_mean_size": 6.9, "mean_absolute_difference_in_changes_between_members_as_percent_of_their_mean_size": 9.3}, "LDA against r²SCAN+rVV10": {"on_each_member's_sign": {"agree": 2, "disagree": 0}, "on_each_pair's_order": {"agree": 1, "disagree": 0}, "mean_difference": 0.09, "mean_absolute_difference_as_percent_of_the_mean_size": 6.2, "mean_absolute_difference_in_changes_between_members_as_percent_of_their_mean_size": 9.3}}}]}